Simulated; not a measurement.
{"formula": "La2ScCrSe6", "space_group": "P2_1/c", "property": "orbital make-up of the electronic states", "method": {"name": "r²SCAN, with Löwdin's projections of the states", "program": "our DFT code", "known_error": "In our tests on 61 crystals, our DFT code and VASP agreed within 0.05 eV on a centre and 1 point on a share nine times in ten, but another choice of orbitals often changes a share by 10 to 60% of itself, and typically moves a centre by 0.1 eV, or by 0.3 for an early metal's d and 0.7 for a metal's p."}, "notes": ["Our DFT code projects the states on free atoms' orbitals, made orthogonal by Löwdin's method, and our own script averages over energy, so counts and shares are approximate.", "A shell's centre is the mean energy of the middle 80% of its filled states, over all its element's atoms, and its marks are the means around their 10% and 90% points. Its count includes its share of the bonds, so a formally empty shell has one too.", "The shares of the highest filled and the lowest empty state are means over any states that are degenerate with them. Those within 0.3 eV can differ, since a flatter band nearby can outweigh that state.", "The rest of the states lies in shells that aren't named, such as most elements' outer s, or in no orbital, as between the atoms. Most metals' empty p shells aren't projected on, so their neighbours' counts and shares take in part of that weight.", "The d shells of La and Sc are wide enough to take in part of the neighbours' states, so their weight in the filled states can be too high.", "The f shell of La is empty in the free atom, so its count is mixed in from other states, and its weight in the filled states depends much on the projection.", "These states are calculated without spin–orbit coupling, which would split Se 4p.", "The remaining notes are on the crystal's structure and ground state.", "r²SCAN can choose the wrong magnetic order, or give one to a crystal that really has none."], "caution": "The crystal's structure or ground state is in some doubt; see the notes after the results.", "values": {"filled_shells": {"La 5d": {"electrons_per_atom": 1.7, "centre_eV": null, "lower_mark_eV": null, "upper_mark_eV": -1.1}, "La 4f": {"electrons_per_atom": 0.2, "centre_eV": -1.53, "lower_mark_eV": -3.2, "upper_mark_eV": -0.6}, "Sc 3d": {"electrons_per_atom": 1.7, "centre_eV": null, "lower_mark_eV": null, "upper_mark_eV": -1.1}, "Cr 3d": {"electrons_per_atom": 4.7, "centre_eV": -2.33, "lower_mark_eV": -4.2, "upper_mark_eV": -0.9}, "Se 4p": {"electrons_per_atom": 4.7, "centre_eV": -2.37, "lower_mark_eV": -4.1, "upper_mark_eV": -0.8}}, "shares_within_0.3_eV_of_the_valence_band_top_percent": {"Se 4p": 88, "Cr 3d": 4, "La 5d": 2, "La 4f": 2, "Sc 3d": 2, "the rest": 2}, "shares_within_0.3_eV_of_the_conduction_band_bottom_percent": {"Cr 3d": 44, "Se 4p": 22, "Sc 3d": 18, "La 5d": 6, "La 4f": 2, "the rest": 7}, "shares_of_the_highest_filled_state_percent": {"Se 4p": 96, "La 5d": 2, "the rest": 2}, "shares_of_the_lowest_empty_state_percent": {"Cr 3d": 45, "Sc 3d": 24, "Se 4p": 15, "La 5d": 9, "La 4f": 2, "the rest": 6}, "other_spins_edge_below_the_valence_band_top_eV": 0.03, "other_spins_edge_above_the_conduction_band_bottom_eV": 0.77, "top_and_bottom_have_opposite_spins": false}, "structure": {"cell": {"a": 6.739, "b": 7.424, "c": 11.892, "beta": 123.77}, "sites": [["La", "4e", 0.2909, 0.101, 0.752], ["Sc", "2a", 0, 0, 0], ["Cr", "2d", 0.5, 0, 0.5], ["Se", "4e", 0.1439, 0.0222, 0.2574], ["Se", "4e", 0.2372, 0.6822, 0.0527], ["Se", "4e", 0.3813, 0.1946, 0.0535]], "relaxed_in": "r²SCAN", "starting_structure": "a calculated one from the Alexandria database"}, "ground_state": {"method": "r²SCAN", "program": "our DFT code", "energy_above_hull_meV_per_atom": 21, "magnetic_order": "ferromagnetic"}, "notes_on_the_results": {"notes": ["Part of La 5d lies far down, among the s bands, which pull its lower mark down to −11.7 eV, and can pull its centre too, which comes out at −3.41 eV, so neither is given as a value.", "Part of Sc 3d lies far down, among the s bands, which pull its lower mark down to −8.5 eV, and can pull its centre too, which comes out at −2.64 eV, so neither is given as a value.", "Energies are from the valence-band top, and states are counted down to −12 eV, or −17 for La 5d, Sc 3d, Cr 3d and Se 4p. A shell may have gaps between its marks, so its centre is a mean and needn't be a level. Weight in a distant band can pull a mark far out, and the centre too.", "The remaining notes are on the crystal's structure and ground state.", "Without a U, the gap in r²SCAN of a compound with moments on an open d shell can be several times too narrow."]}, "run_times": {"this_property": ["Our DFT code, r²SCAN single point with density of states (20 atoms, 60 k-points, 432-point k-mesh for the density of states, spin-polarised): 2.9 min on 16 vCPUs (AMD EPYC)."]}}